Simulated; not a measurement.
{"formula": "Ag3Br2Cl", "space_group": "P3m1", "property": "Bader charges", "method": {"name": "r²SCAN+rVV10, with Bader's analysis of the density", "program": "our DFT code", "known_error": "In our tests on over 100 crystals, our DFT code's and VASP's mean charges of an element differed by 0.01 e in the median, and by about 0.3 e at most, in perchlorates, where our DFT code's match a calculation with all the electrons."}, "notes": ["Sites are numbered by element in the order of the structure's list, and are given only where an element's atoms differ by 0.05 e or more.", "A Bader charge is not an oxidation state: in a salt it's usually smaller, and in an alloy it also counts how the atoms share the space.", "Our own script averages the atoms' charges, and gives any maximum of the density on a bond between two like atoms of a non-metal or metalloid to those atoms.", "The remaining notes are on the crystal's structure and ground state.", "r²SCAN+rVV10 puts Cu's and Ag's filled d levels too high, so such a compound's gap is typically 1 to 2 eV too narrow, and can close."], "values": {"mean_charges_e": {"Ag": 0.52, "Br": -0.48, "Cl": -0.58}, "charges_of_unlike_sites_e": {"Ag1": 0.48, "Ag2": 0.57, "Ag3": 0.5}, "mean_basin_volumes_Å3": {"Ag": 24.5, "Br": 34.1, "Cl": 28.8}}, "structure": {"cell": {"a": 4.319, "c": 10.555}, "sites": [["Ag", "1a", 0, 0, 0], ["Ag", "1b", "1/3", "2/3", 0.3479], ["Ag", "1c", "2/3", "1/3", 0.6556], ["Br", "1a", 0, 0, 0.7469], ["Br", "1b", "1/3", "2/3", 0.0925], ["Cl", "1c", "2/3", "1/3", 0.4125]], "relaxed_in": "r²SCAN+rVV10", "starting_structure": "a calculated one from the Alexandria database"}, "ground_state": {"method": "r²SCAN+rVV10", "program": "our DFT code", "energy_above_hull_meV_per_atom": 84, "magnetic_order": "none"}, "run_times": {"this_property": ["Our DFT code, r²SCAN+rVV10 single point with Bader charges (6 atoms, 243 k-points): 18 s on 4 vCPUs (Intel Xeon)."]}}